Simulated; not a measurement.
{"formula": "La3YSe6", "space_group": "P2_1/c", "property": "point defect", "of": {"defect": "Se vacancy", "site": ["Se", "4e", 0.2563, 0.679, 0.0775]}, "method": {"name": "DD-RSH-CAM supercell at one k-point, with the atoms held where r²SCAN+rVV10 left them after a search in PBEsol, and corrected for its size", "program": "VASP 6.6.1, with our DFT code for the band gap and the permittivities, and pydefect 0.10.1 for the correction", "known_error": "Seven anion vacancies' levels were 0.2 eV from measured ones on average."}, "notes": ["Charges from +2 to −2 were calculated, in a supercell of 60 atoms whose images lie 10.6 Å apart. There, at one mean-value k-point, away from Γ, VASP relaxed 14 defect structures with PBEsol, and then, with r²SCAN+rVV10, the best at each charge that the defect held. A relaxation stops, often at its first step in the second functional, once it is predicted to gain under 4 meV more in the first or 8 meV in the second, and that gain is counted. One that runs out of steps may have up to 50 meV left. The size correction (after Kumagai and Oba) uses a static permittivity taken as 20 to 22 by axis. In our DFT code's perturbation theory with r²SCAN a polar vibration is too near zero in frequency to fix the permittivity, and that vibration is taken as real and very soft. Of three sites it is on the one that is lowest at a charge of +2, by 0.03 and 0.08 eV in PBEsol. Its other charges were started only there, and on another site its levels may differ.", "The remaining notes are on the crystal's structure and ground state.", "The gap in r²SCAN+rVV10 is typically 20 to 30% too narrow, by our tests."], "caution": "Some of these results are doubtful; see the notes after them.", "structure": {"cell": {"a": 7.087, "b": 7.842, "c": 12.654, "beta": 122.93}, "sites": [["La", "2a", 0, 0, 0], ["La", "4e", 0.2933, 0.0987, 0.7528], ["Y", "2d", 0.5, 0, 0.5], ["Se", "4e", 0.102, 0.0615, 0.258], ["Se", "4e", 0.2563, 0.679, 0.0775], ["Se", "4e", 0.4114, 0.188, 0.0766]], "relaxed_in": "r²SCAN+rVV10", "starting_structure": "a calculated one from the Alexandria database"}, "values": {"host_band_gap_eV": 2.88, "stable_charges": [2, 1, 0, -1], "transition_levels": [{"charges": "+2/+1", "above_valence_band_eV": 1.99, "below_conduction_band_eV": 0.89}, {"charges": "+1/0", "above_valence_band_eV": 2.36, "below_conduction_band_eV": 0.52}, {"charges": "0/-1", "above_valence_band_eV": 2.64, "below_conduction_band_eV": 0.23}]}, "ground_state": {"method": "r²SCAN+rVV10", "program": "our DFT code", "energy_above_hull_meV_per_atom": 76, "magnetic_order": "none"}, "notes_on_the_results": {"notes": ["VASP then ran DD-RSH-CAM on five of the defect's structures and on the perfect cell, with the atoms held. Those are the states that were stable in r²SCAN or might become so, and the hybrid hasn't tested any other charge. The valence-band top is the perfect cell's highest level, moved by r²SCAN's step from its k-point to the true top, and the gap of 2.9 eV is DD-RSH-CAM's by our DFT code. DD-RSH-CAM's share of exact exchange falls from 100% at short range to 14% at long range, which is the inverse of the crystal's electronic permittivity, and is half way between at 0.4 Å.", "As the Fermi level rises through the gap, the defect's charge goes from +2 to +1, then 0, then −1. (+2/+1) lies 1.99 eV above the valence-band top and 0.89 eV below the conduction-band bottom. (+1/0) lies 2.36 eV above the valence-band top and 0.52 eV below the conduction-band bottom. (0/−1) lies 2.64 eV above the valence-band top and 0.23 eV below the conduction-band bottom.", "Counting from the valence-band top, the study from r²SCAN+rVV10's energies, in HSE06's gap of 2.7 eV, has (+2/+1) at 1.65 eV; (+1/0) at 2.12 eV; (0/−1) at 2.31 eV. That puts (+2/+1) 1.01 eV, (+1/0) 0.54 eV and (0/−1) 0.35 eV below HSE06's conduction-band bottom.", "At a charge of +2, its nearest Y (at first 2.79 Å away) moves about 0.2 Å outwards, and its 3 nearest La (at first 2.94 to 3.22 Å away) move by up to 0.4 Å outwards. At a charge of +1, with one unpaired electron and 64% of the atoms' spin on one Y and one La, its nearest Y (at first 2.79 Å away) moves about 0.1 Å outwards, and its 3 nearest La (at first 2.94 to 3.22 Å away) move by up to 0.3 Å outwards and 0.3 Å inwards. At a charge of 0, its nearest Y (at first 2.79 Å away) moves about 0.05 Å inwards, and its 3 nearest La (at first 2.94 to 3.22 Å away) move by up to 0.2 Å outwards and 0.3 Å inwards. At a charge of −1, with one unpaired electron and 63% of the atoms' spin on three La, its nearest Y (at first 2.79 Å away) moves about 0.2 Å inwards, and its 3 nearest La (at first 2.94 to 3.22 Å away) move by up to 0.2 Å outwards and 0.5 Å inwards.", "Much of the conduction-band bottom lies on La, whose 4f levels r²SCAN+rVV10 misplaces, so the defect's levels are less sure than usual.", "In r²SCAN another spin lay about as low at a charge of 0. The hybrid wasn't run with that spin, so such a charge may be more stable than it seems here.", "The remaining notes are on the crystal's structure and ground state.", "The crystal lies 76 meV per atom above another structure of this formula, one built by analogy with a form of La₃LuSe₆, in space group Pnnm."]}, "run_times": {"this_property": ["Our DFT code, r²SCAN DFPT permittivity and Born charges with their ground state (20 atoms, 24 k-points, further k-points of its own for the field's response): 2.1 min on 16 vCPUs (Intel Xeon).", "Our DFT code, RPA@r²SCAN dielectric matrix at one q-point with its ground state (20 atoms, 2 k-points, 2,462 empty bands, 100 eV screening cutoff): 4.3 min on 16 vCPUs (Intel Xeon).", "Our DFT code, DD-RSH-CAM single point (20 atoms, 24 k-points): 4.3 min on 32 vCPUs (Intel Xeon).", "Our DFT code, DD-RSH-CAM's screened stand-in single point with band energies (20 atoms, 24 k-points, bands at 1 k-point): 4.5 min on 32 vCPUs (Intel Xeon).", "Our DFT code, r²SCAN single point (20 atoms, 24 k-points): 26 s on 4 vCPUs (Intel Xeon).", "Our DFT code, r²SCAN single point (20 atoms, 72 k-points): 17 s on 16 vCPUs (Intel Xeon).", "Our DFT code, r²SCAN single point with band energies, 3 runs (20 atoms): from 14 s (36 k-points, bands at 4 k-points) to 28 s (24 k-points, bands at 10 k-points) on 16 vCPUs (Intel Xeon), summing to 69 s.", "Our DFT code, HSE06 single point with band energies (20 atoms, 24 k-points, bands at 1 k-point): 5.7 min on 32 vCPUs (Intel Xeon).", "Our DFT code, r²SCAN DFPT Γ-point phonons, permittivity and Born charges with their ground state (20 atoms, 24 k-points, further k-points of its own for the field's response): 3.4 min on 16 vCPUs (Intel Xeon).", "pydefect, finite-size charge corrections, 19 runs: 1 to 3 s each on 4 vCPUs, summing to 43 s.", "Its runs, timed or not, include those on the perfect crystal, and the semilocal search for the defect's structures."]}}